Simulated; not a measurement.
{"material": "NbAl₃ on AlP(001)", "family": "metallic compounds on III–V and II–VI semiconductors", "design": {"semiconductor": "AlP", "face": "(001)", "contact": "NbAl3"}, "name": "NbAl₃ on AlP(001)", "semiconductor": "AlP", "semiconductor_face": "(001)", "contact": "NbAl3", "contact_structure": "D0₂₂", "contact_space_group": "I4/mmm", "spin": "none, so any magnetic order is left out", "terminating_element": null, "segregated_element": null, "method": "Periodic cells of alternating semiconductor and contact, each with two interfaces and its own orientation of the contact, which takes the strain. The learned potential PET-MAD chose each cell's endings and arrangement. Our DFT code then relaxed all but the semiconductor's middle in r²SCAN (PAW, 480 eV). A barrier joins r²SCAN's Fermi level to the bulk's HSE06 band edges through the electrostatic potential in that middle, with spin–orbit coupling in the valence edge. It and the interface energy are means of the cell's two interfaces. The interface energy is against the bulk semiconductor and the strained contact, whose strain energy is the learned potential's, at the chemical potentials given, which are in the middle of any range that is left free, and against the pure element for any added atoms. That with no reservoir has each cell at the potentials that favour it least, of those that the two crystals allow. A relaxation has settled once its forces are under 0.12 eV/Å and the next step promises under 0.03 eV, or once they are under 0.35 eV/Å and two steps have gained under 0.03 eV.", "check_against_measurements": {"summary": "This method failed its comparison with measurements on such contacts. Against 47 published barriers of cleanly laid contacts on III–V crystals, nearly all pure metals and two on an antimony-covered face, it was 0.30 eV off (root mean square), and 0.19 eV too low on average. The difference between two contacts on one crystal was 0.22 eV off, which is worse than the 0.17 eV of predicting none, though the difference between two semiconductors under one metal did beat that. These compounds, the ordered alloys and interface energies are unchecked. So these values are this method's, and aren't known to be a real contact's.", "properties": {}}, "notes": ["with one cell, the barrier is that of the arrangement found, and another search could give a different one", "every interface is clean and at 0 K; the search lets the outer 3 to 4 Å of each crystal mix, which for a reactive metal can take up most or all of the contact, as that may be only 11 Å thick", "the search is short and can miss the lowest arrangement, and the barriers have no image lowering or band bending", "the k-mesh is shifted to leave out the zone's centre, so states at a band's very edge aren't sampled; a negative barrier means that the Fermi level lies in the band, and its size is rough", "VASP supplied the band edges' small steps from the k-mesh to the true extrema, and the spin–orbit shift"], "caution": "Some of these results are doubtful; see the notes after them.", "electron_barrier_eV": -0.01, "hole_barrier_eV": 2.27, "hse06_band_gap_eV": 2.26, "interface_energy_J_per_m2": 1.28, "interface_energy_with_no_reservoir_J_per_m2": 1.32, "values_are": "means over the cells", "cells_without_a_result": 0, "barrier_standard_error_eV": 0.14, "barrier_standard_error_is": "from the 0.14 eV by which such a contact's cells usually scatter", "chemical_potentials_against_the_elements_eV": {"Al": -0.32, "P": -1.17, "Nb": -0.96}, "cells": [{"contact_face": "(001)", "contact_strains_percent": [0.9, 0.9], "area_angstrom2": 59.9, "formula": "Al73Nb12P36", "electron_barrier_eV": -0.01, "hole_barrier_eV": 2.27, "interface_energy_J_per_m2": 1.28, "rough_electron_barriers_at_the_semiconductors_upper_and_lower_faces_from_the_field_in_its_middle_eV": [0.06, -0.09], "k_mesh": [4, 4, 1], "largest_force_eV_per_angstrom": 0.108, "relaxation_settled": true, "thickest_mixed_layer_angstrom": 0.0, "contact_atoms": 53, "contact_atoms_over_3.6_angstrom_from_the_semiconductors": 40, "structure_from_the_learned_potential": {"lattice_angstrom": [[7.738, 0.0, 0.0], [0.0, 7.738, 0.0], [3.856, -3.884, 37.841]], "species": ["Al", "Al", "Al", "Al", "Nb", "Nb", "Nb", "Nb", "Al", "Al", "Al", "Al", "Al", "Al", "Al", "P", "P", "P", "P", "Al", "Al", "Al", "Al", "P", "P", "P", "P", "Al", "Al", "Al", "Al", "P", "P", "P", "P", "Al", "Al", "Al", "Al", "P", "P", "P", "P", "Al", "Al", "Al", "Al", "P", "P", "P", "P", "Al", "Al", "Al", "Al", "P", "P", "P", "P", "Al", "Al", "Al", "Al", "P", "P", "P", "P", "Al", "Al", "Al", "Al", "P", "P", "P", "P", "Al", "Al", "Al", "Al", "P", "P", "P", "P", "Al", "Al", "Al", "Al", "Al", "Al", "Nb", "Nb", "Al", "Al", "Al", "Al", "Nb", "Nb", "Al", "Al", "Al", "Al", "Al", "Al", "Al", "Al", "Nb", "Nb", "Nb", "Nb", "Al", "Al", "Al", "Al", "Al", "Al", "Al", "Al", "Al", "Al", "Al", "Al"], "cartesian_positions_angstrom": [[3.853, 5.812, -14.095], [0.026, 5.813, -14.096], [3.95, 1.944, -14.02], [7.668, 1.944, -14.02], [5.809, 7.695, -13.958], [5.81, 3.931, -13.958], [1.941, 3.848, -13.861], [1.941, 0.04, -13.862], [5.806, 5.811, -12.079], [1.937, 5.814, -12.028], [1.937, 1.943, -11.99], [3.999, 3.8, -11.876], [4.0, 0.081, -11.878], [7.615, 0.081, -11.876], [7.618, 3.801, -11.875], [3.866, 5.806, -10.324], [7.738, 5.808, -10.325], [0.017, 1.94, -10.292], [3.858, 1.936, -10.294], [5.805, 1.939, -8.899], [1.937, 1.934, -8.86], [1.932, 5.804, -8.848], [5.802, 5.806, -8.854], [5.804, 0.012, -7.537], [1.934, 3.867, -7.522], [5.805, 3.863, -7.534], [1.934, 0.002, -7.521], [3.869, 3.869, -6.138], [3.871, 0.001, -6.138], [-0.0, 3.87, -6.137], [-0.001, 0.0, -6.137], [3.869, 5.804, -4.788], [3.869, 1.935, -4.788], [0.0, 5.804, -4.788], [0.0, 1.935, -4.788], [5.804, 1.935, -3.42], [5.804, 5.804, -3.42], [1.935, 1.935, -3.42], [1.935, 5.804, -3.42], [5.804, 3.869, -2.052], [5.804, 0.0, -2.052], [1.935, 3.869, -2.052], [1.935, 0.0, -2.052], [0.0, 0.0, -0.684], [0.0, 3.869, -0.684], [3.869, 0.0, -0.684], [3.869, 3.869, -0.684], [0.0, 1.935, 0.684], [0.0, 5.804, 0.684], [3.869, 1.935, 0.684], [3.869, 5.804, 0.684], [1.935, 5.804, 2.052], [1.935, 1.935, 2.052], [5.804, 5.804, 2.052], [5.804, 1.935, 2.052], [1.935, 0.0, 3.42], [1.935, 3.869, 3.42], [5.804, 0.0, 3.42], [5.804, 3.869, 3.42], [3.869, 3.869, 4.788], [3.869, 0.0, 4.788], [7.738, 3.869, 4.788], [7.738, 0.0, 4.788], [3.869, 5.802, 6.168], [3.869, 1.936, 6.168], [7.738, 5.802, 6.166], [7.738, 1.936, 6.166], [5.805, 5.802, 7.523], [1.934, 5.802, 7.523], [5.805, 1.935, 7.523], [1.933, 1.934, 7.522], [5.805, 7.737, 8.901], [1.938, 7.737, 8.901], [1.933, 3.868, 8.917], [5.8, 3.868, 8.918], [0.004, 7.736, 10.243], [3.872, 7.736, 10.245], [3.866, 3.867, 10.269], [-0.003, 3.866, 10.267], [3.869, 5.806, 11.684], [3.868, 1.926, 11.684], [-0.0, 5.806, 11.683], [-0.002, 1.926, 11.682], [5.802, 5.469, 13.194], [1.932, 5.469, 13.194], [1.931, 2.263, 13.193], [5.8, 2.263, 13.193], [3.864, 7.735, 13.339], [7.733, 7.735, 13.339], [5.8, 7.736, 15.255], [1.931, 7.736, 15.256], [3.867, 5.743, 15.34], [7.737, 5.743, 15.34], [3.867, 1.987, 15.343], [7.736, 1.987, 15.344], [5.803, 3.867, 15.405], [1.933, 3.866, 15.405], [3.867, 3.866, 17.479], [3.866, 7.735, 17.444], [-0.006, 3.866, 17.479], [-0.006, 7.735, 17.444], [1.929, 1.931, 17.464], [1.93, 5.8, 17.465], [5.798, 1.931, 17.467], [5.799, 5.799, 17.466], [-0.005, 5.81, 19.623], [-0.013, 1.922, 19.618], [3.866, 5.81, 19.624], [3.873, 1.922, 19.618], [1.93, 3.864, 19.591], [1.93, 7.735, 19.575], [5.799, 3.87, 19.601], [5.799, 7.729, 19.585], [1.929, 5.801, 21.732], [1.929, 1.927, 21.716], [5.798, 5.801, 21.75], [5.798, 1.927, 21.719], [7.733, 3.868, 21.731], [7.733, 7.726, 21.728], [3.86, 3.868, 21.731], [3.86, 7.726, 21.728]]}, "structure_relaxed_in_r2scan": {"lattice_angstrom": [[7.738, 0.0, 0.0], [0.0, 7.738, 0.0], [3.859, -3.88, 37.89]], "species": ["Al", "Al", "Al", "Al", "Nb", "Nb", "Nb", "Nb", "Al", "Al", "Al", "Al", "Al", "Al", "Al", "P", "P", "P", "P", "Al", "Al", "Al", "Al", "P", "P", "P", "P", "Al", "Al", "Al", "Al", "P", "P", "P", "P", "Al", "Al", "Al", "Al", "P", "P", "P", "P", "Al", "Al", "Al", "Al", "P", "P", "P", "P", "Al", "Al", "Al", "Al", "P", "P", "P", "P", "Al", "Al", "Al", "Al", "P", "P", "P", "P", "Al", "Al", "Al", "Al", "P", "P", "P", "P", "Al", "Al", "Al", "Al", "P", "P", "P", "P", "Al", "Al", "Al", "Al", "Al", "Al", "Nb", "Nb", "Al", "Al", "Al", "Al", "Nb", "Nb", "Al", "Al", "Al", "Al", "Al", "Al", "Al", "Al", "Nb", "Nb", "Nb", "Nb", "Al", "Al", "Al", "Al", "Al", "Al", "Al", "Al", "Al", "Al", "Al", "Al"], "cartesian_positions_angstrom": [[3.867, 5.811, -14.162], [0.012, 5.811, -14.162], [3.933, 1.942, -14.086], [7.684, 1.942, -14.087], [5.809, 7.711, -13.995], [5.809, 3.911, -13.992], [1.94, 3.87, -13.915], [1.94, 0.013, -13.918], [5.809, 5.811, -12.151], [1.939, 5.812, -12.081], [1.939, 1.941, -12.077], [3.983, 3.802, -11.927], [3.984, 0.081, -11.93], [7.633, 0.081, -11.931], [7.633, 3.802, -11.928], [3.863, 5.809, -10.319], [7.746, 5.81, -10.319], [0.019, 1.94, -10.308], [3.852, 1.939, -10.308], [5.805, 1.938, -8.925], [1.935, 1.937, -8.88], [1.934, 5.806, -8.83], [5.804, 5.807, -8.853], [5.804, 0.018, -7.533], [1.934, 3.864, -7.509], [5.803, 3.857, -7.534], [1.934, 0.01, -7.509], [3.873, 3.868, -6.151], [3.873, 0.002, -6.151], [-0.004, 3.868, -6.151], [-0.004, 0.002, -6.151], [3.869, 5.804, -4.788], [3.869, 1.935, -4.788], [0.0, 5.804, -4.788], [0.0, 1.935, -4.788], [5.804, 1.935, -3.42], [5.804, 5.804, -3.42], [1.935, 1.935, -3.42], [1.935, 5.804, -3.42], [5.804, 3.869, -2.052], [5.804, 0.0, -2.052], [1.935, 3.869, -2.052], [1.935, 0.0, -2.052], [0.0, 0.0, -0.684], [0.0, 3.869, -0.684], [3.869, 0.0, -0.684], [3.869, 3.869, -0.684], [0.0, 1.935, 0.684], [0.0, 5.804, 0.684], [3.869, 1.935, 0.684], [3.869, 5.804, 0.684], [1.935, 5.804, 2.052], [1.935, 1.935, 2.052], [5.804, 5.804, 2.052], [5.804, 1.935, 2.052], [1.935, 0.0, 3.42], [1.935, 3.869, 3.42], [5.804, 0.0, 3.42], [5.804, 3.869, 3.42], [3.869, 3.869, 4.788], [3.869, 0.0, 4.788], [7.738, 3.869, 4.788], [7.738, 0.0, 4.788], [3.869, 5.8, 6.159], [3.869, 1.938, 6.159], [7.738, 5.8, 6.158], [7.738, 1.938, 6.158], [5.803, 5.798, 7.534], [1.934, 5.798, 7.534], [5.803, 1.939, 7.534], [1.934, 1.939, 7.533], [5.803, 7.738, 8.89], [1.934, 7.738, 8.89], [1.933, 3.868, 8.919], [5.802, 3.868, 8.92], [-0.001, 7.737, 10.255], [3.868, 7.737, 10.255], [3.867, 3.868, 10.295], [-0.002, 3.868, 10.295], [3.867, 5.81, 11.68], [3.867, 1.926, 11.68], [-0.002, 5.81, 11.679], [-0.002, 1.925, 11.68], [5.801, 5.486, 13.228], [1.932, 5.482, 13.226], [1.931, 2.248, 13.229], [5.801, 2.251, 13.225], [3.865, 7.736, 13.368], [7.735, 7.736, 13.368], [5.8, 7.735, 15.255], [1.931, 7.736, 15.256], [3.866, 5.74, 15.369], [7.735, 5.74, 15.369], [3.866, 1.992, 15.37], [7.734, 1.992, 15.37], [5.8, 3.87, 15.401], [1.931, 3.864, 15.402], [3.866, 3.866, 17.462], [3.867, 7.735, 17.456], [-0.006, 3.866, 17.463], [-0.006, 7.735, 17.456], [1.93, 1.942, 17.469], [1.931, 5.792, 17.469], [5.8, 1.941, 17.465], [5.8, 5.789, 17.468], [-0.012, 5.812, 19.632], [-0.008, 1.919, 19.63], [3.872, 5.813, 19.632], [3.868, 1.919, 19.63], [1.93, 3.868, 19.56], [1.93, 7.734, 19.567], [5.799, 3.868, 19.557], [5.8, 7.732, 19.565], [1.929, 5.804, 21.744], [1.929, 1.928, 21.715], [5.799, 5.804, 21.735], [5.799, 1.927, 21.708], [7.74, 3.872, 21.717], [7.74, 7.729, 21.72], [3.858, 3.872, 21.717], [3.857, 7.728, 21.72]]}}], "notes_on_the_results": {"notes": ["at electron barriers under 0.04 eV the Fermi level is inside r²SCAN's own conduction band, whose electrons may hold the barrier up"]}, "run_times": ["structure search with the learned potential PET-MAD, 2 runs (121 to 153 atoms): 664 to 738 s each on 16 vCPUs (AMD EPYC).", "r²SCAN relaxation in our DFT code (121 atoms): 60 s on 16 vCPUs (AMD EPYC).", "r²SCAN single point in our DFT code (121 atoms): 385 s on 16 vCPUs (AMD EPYC)."]}